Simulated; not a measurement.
{"film": "amorphous In–Ga–Zn oxide (In:Ga:Zn = 1:2:1)", "defect": "one added H", "method": "Plane-wave PAW DFT in VASP 6.6.1, with the potentials In_d, Ga_d_GW, Zn, O and H, at 450 eV, in a periodic amorphous cell of about 72 metal atoms, made self-consistent at the one k-point (¼, ¼, ¼). Each run begins with a rough one in PBEsol, which in a charged cell gives a BRMIX warning, as it starts from neutral atoms. Every run is a single point at a structure that r²SCAN relaxed in our DFT code, in a cell that a learned potential had quenched. A defect's structure is a minimum from a search about one site. It needn't be the lowest there, nor its charge the stable one. The cell has one defect for about 100 O, and a uniform background cancels any charge. Its O are matched to the perfect film's by the least movement, which also names any vacant site, and a distance from the defect is from the nearest of that site and its H. r²SCAN and LAK are meta-GGAs, and HSE06 is a screened hybrid. A hyperfine coupling, as ESR or ENDOR sees it, is between the cell's one unpaired electron and a nucleus, with the atoms at rest, scalar relativity and no spin–orbit coupling. It has an isotropic (Fermi contact) part and a dipolar one, and its principal values include both. The core's polarisation is included for O, and left out for the metals. The nuclear g-factors are 5.586 for ¹H, −0.758 for ¹⁷O, 1.231 for ¹¹⁵In, 1.344 for ⁶⁹Ga and 0.350 for ⁶⁷Zn, from PySCF's table. An atom's spin is that within its own sphere, so the atoms' spins add up to less than one, and H's small sphere holds only about 37% of a neutral H atom's. The spread is the share of the atoms over which the spin lies, by the participation ratio of their spins' sizes. The pattern's standard deviation is that in field of all the ESR lines together, resolved splittings included, from the couplings of all the cell's In, Ga and H, taken as those isotopes, over all directions, at a g of 2 and in a much greater field. It isn't one line's width, and where one nucleus gives most of it, ESR may see separate lines. In, Ga and Zn count as bonded to O within 2.65, 2.35 and 2.5 Å, and to H within 2.45, 2.2 and 2.25, and H to O within 1.3.", "film's_making": "The film is modelled by 8 cubic, periodic and stoichiometric cells of 171 atoms, with no surface and no hydrogen of their own. A learned potential cooled each from a melt, at 10 K/ps from 1,900 to 700 K, at no pressure. r²SCAN relaxed the cells to zero pressure, though a cube keeps a shear stress of about 1 GPa, and aged them: it put a vacancy (neutral, and +2) or a proton at each O, or a hydride beside each metal atom, relaxed, undid that and relaxed again, and kept any form that was over 0.04 eV lower with no O–O or metal–metal bond. A wider search can still find lower ones. A sputtered or ALD film isn't made so, and its structure may differ.", "known_errors": "Such a form is almost never the stable one, and many sites have none. Of about 2,100, 99% lay over the mean of the two neighbouring charges in HSE06, and a neutral H atom by 1.7 to 3.2 eV. In eight small radicals in r²SCAN, each element's largest principal values were on average within 3% of those of PySCF with all electrons. In another, whose spin lies in a p orbital of O, r²SCAN's isotropic part there was 50% too large, and HSE06's 4%. At a Zn with spin in its d shell, the core's term that is left out can exceed the isotropic coupling. In six defects' cells in r²SCAN, four k-points moved the largest isotropic coupling by at most 3%, though in three the gap closed, so a larger cell, which wasn't tried, might not hold the electron so. LAK's and HSE06's values are at r²SCAN's structure, and would differ at their own. No second code has repeated a film.", "lab_check": "Against the largest principal values at ten nuclei, of interstitial Zn in ZnSe, H in CaF₂, muonium in MgO and the radicals ZnH, GaO and InO, HSE06's median miss was 5%, with eight within 30%, which passes our bars of 15% and three quarters. r²SCAN's was 5%, and LAK's 6%. But the only Ga and In among them, in GaO and InO, were 46 and 68% too small in HSE06, 30 and 44% in r²SCAN, and 10 and 12% in LAK. We found no measured coupling of a vacancy, or in a film.", "series": "Hyperfine couplings: added H atoms in amorphous In–Ga–Zn oxide (In:Ga:Zn = 1:2:1)", "cell": {"name": "cell 6, site 119", "atoms_with_no_defect": "In18 Ga36 Zn18 O99", "side_Å": 13.02, "film's_density_g/cm³": 5.66}, "charge": "0", "hydrogen_is": "H on metal", "atoms_within_4_Å_of_the_defect_or_described_below,_by_their_numbers_in_this_cell,_xyz_in_Å": "H 171: 0.00 0.00 0.00; Ga 39: 0.49 -0.48 -1.53; Ga 53: -0.39 0.67 1.65; O 95: -2.06 0.89 0.93; O 170: 0.64 -0.77 2.23; O 83: 0.73 1.33 -2.06; O 165: 0.74 -2.32 -0.87; O 119: 0.66 2.20 1.26; O 155: -1.23 -1.02 -2.13; O 130: 2.64 0.37 -0.61; Ga 25: 2.27 1.75 0.58; In 2: 0.60 -2.62 1.29; O 97: -1.46 -2.55 0.67; Ga 21: -1.39 -2.61 -1.17; O 134: 1.86 -0.92 -2.87; In 14: -0.98 2.23 -2.60; Zn 64: -2.55 2.65 0.25; O 135: -0.64 1.47 3.44; Zn 68: -3.44 -0.19 1.65; Zn 55: 2.29 -0.18 3.11; O 146: -2.85 1.48 -2.17; Zn 70: -3.18 -0.44 -2.34; Zn 63: -2.87 4.66 2.67; In 16: -1.59 5.67 5.24; O 91: -1.84 6.22 3.17", "about_this_form": ["This form is a minimum in r²SCAN, but not in HSE06. Relaxing it in HSE06 in our DFT code led to another structure, with a move of 1.8 Å and a formation energy about 2.7 eV lower, whose highest electron lies in the conduction band. All values here, HSE06's included, are at r²SCAN's structure."], "electrons": "one fewer than O²⁻, OH⁻, H⁻ and H₂ need, as with a neutral H atom or a hole on O", "spin's_spread": {"r²SCAN": 0.074, "LAK": 0.075}, "notes": ["The run failed in HSE06.", "In r²SCAN and LAK the spin spreads over more than a quarter of the atoms, as a band's does, or the gap is under 0.05 eV, so there are no couplings."], "run_times": ["r²SCAN single point with spin, and hyperfine couplings, in VASP (172 atoms): 3,133 s on 16 vCPUs (Intel Xeon).", "LAK single point with spin, and hyperfine couplings, in VASP (172 atoms): 4,189 s on 16 vCPUs (Intel Xeon).", "HSE06 hyperfine couplings, in VASP, with no result: 25,346 s on 32 vCPUs (Intel Xeon)."]}